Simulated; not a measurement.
{"formula": "Ti4CoRh", "space_group": "P4/mmm", "property": "electric field gradients and quadrupole couplings", "method": {"name": "r²SCAN", "program": "dft", "known_error": "In our tests on 74 crystals, none a known magnet or with a U, 83 quadrupole couplings lay typically 10% from the measured ones, but small ones can be far off, and in four salts with nearly degenerate d orbitals Fe's Mössbauer splittings were mostly 1.6 to 3 times too large."}, "notes": ["The gradients are for atoms at rest. Vzz is the tensor's principal value of largest size. A coupling is the size of eQVzz/h, for the isotope's tabulated quadrupole moment Q (Stone, IAEA, INDC(NDS)-0833, 2021). A site's number counts its element's sites in the structure's order.", "The gradients are those of the magnetic state, whose order, uneven filling of the orbitals or slight distortion can give a site a gradient or an asymmetry that the structure's symmetry forbids. Where it makes a site's atoms differ, the largest is given. An NQR line leaves out the hyperfine field of that order, which would split it.", "The remaining notes are on the crystal's structure and ground state.", "r²SCAN puts the magnetic metals Cr, Fe and Co too low in energy beside many of their compounds, so one that has been made can seem unstable, most of all where that element is among its competing phases.", "r²SCAN can give a metal moments that are too large, or that the real one lacks, and can choose the wrong order."], "caution": "Some of these results are doubtful; see the notes after them.", "values": {"sites": {"Ti1": {"Vzz_1e21_V_per_m2": 0.47, "asymmetry": 0.0, "isotope": "49Ti", "quadrupole_coupling_size_MHz": 2.81, "highest_NQR_line_MHz": 0.602}, "Ti2": {"Vzz_1e21_V_per_m2": 2.5, "asymmetry": 0.0, "isotope": "49Ti", "quadrupole_coupling_size_MHz": 14.9, "highest_NQR_line_MHz": 3.2}, "Co": {"Vzz_1e21_V_per_m2": -1.71, "asymmetry": 0.0, "Vzz_axis": "along c", "isotope": "59Co", "quadrupole_coupling_size_MHz": 17.4, "highest_NQR_line_MHz": 3.73}, "Rh": {"Vzz_1e21_V_per_m2": 0.46, "asymmetry": 0.0}}}, "structure": {"cell": {"a": 3.03, "c": 9.687}, "sites": [["Ti", "2g", 0, 0, 0.3359], ["Ti", "2h", 0.5, 0.5, 0.1527], ["Co", "1a", 0, 0, 0], ["Rh", "1d", 0.5, 0.5, 0.5]], "relaxed_in": "r²SCAN", "starting_structure": "a calculated one from the Open Quantum Materials Database"}, "ground_state": {"method": "r²SCAN", "program": "dft", "energy_above_hull_meV_per_atom": 13, "magnetic_order": "antiferromagnetic", "kind_of_order_is_decided_in_this_method": false}, "notes_on_the_results": {"notes": ["By Löwdin's projections, Co's d orbitals hold 7.84 electrons, and dxy + dx²−y² − (dxz + dyz)/2 − dz² is +0.02, with z along the axis of Vzz. These counts move charge from anions to cations, so they compare only between sites with like neighbours, and to about 0.03 electron. A positive imbalance makes Vzz more positive, but uneven p orbitals, which aren't counted, often outweigh it.", "At Ti1, Ti2 and Rh, a coarser mesh of k-points may change the gradient by up to a quarter, or by 0.04 × 10²¹ V/m² where it is small.", "The remaining notes are on the crystal's structure and ground state.", "The magnetic order is undecided, since the lowest states are too close to rank with confidence."]}, "run_times": {"this_property": ["r²SCAN single point with electric field gradients, 2 runs (12 atoms, spin-polarised): 25 s (512 k-points) and 52 s (1,024 k-points) on 16 vCPUs (AMD EPYC).", "r²SCAN single point (12 atoms, 512 k-points, spin-polarised): 29 s on 16 vCPUs (AMD EPYC).", "Together these used 28 vCPU-minutes."]}}